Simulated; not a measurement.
{"formula": "MgAu2Zn3", "space_group": "Immm", "property": "Mössbauer parameters", "of": {"nucleus": "197Au"}, "method": {"name": "r²SCAN", "program": "dft", "known_error": "Those of linear gold(I) were 11 to 38% too small, and those of square-planar gold(III) up to 1.9 mm/s off, most of all where the measured one is near zero."}, "notes": ["Spin–orbit coupling is left out, which can move the gradients at and beside Au. In our tests it moved some heavy elements' by next to nothing, and Bi's in Bi₂Se₃ by over half.", "Where the asymmetry is near 1, the signs and Vzz's axis say little.", "The line was fitted to shifts from −1.47 to +2.45 mm/s, so one outside that range may be further off."], "caution": "The crystal's structure or ground state is in some doubt; see the notes after the results.", "structure": {"cell": {"a": 3.354, "b": 9.356, "c": 12.911}, "sites": [["Mg", "4i", 0, 0, 0.3589], ["Au", "4g", 0, 0.3524, 0], ["Au", "4j", 0.5, 0, 0.1857], ["Zn", "4h", 0, 0.3642, 0.5], ["Zn", "8l", 0, 0.2191, 0.1749]], "relaxed_in": "r²SCAN", "starting_structure": "a calculated one from the Alexandria database"}, "values": {"sites": {"Au1": {"isomer_shift_mm_per_s": null, "quadrupole_splitting_mm_per_s": 2.91, "Vzz_1e21_V_per_m2": 24.5, "asymmetry": 0.87, "Vzz_axis": "along a"}, "Au2": {"isomer_shift_mm_per_s": null, "quadrupole_splitting_mm_per_s": -1.04, "Vzz_1e21_V_per_m2": -9.09, "asymmetry": 0.71, "Vzz_axis": "along b"}}}, "ground_state": {"method": "r²SCAN", "program": "dft", "energy_above_hull_meV_per_atom": 45, "magnetic_order": "none"}, "notes_on_the_results": {"notes": ["The parameters are for atoms at rest. Velocities are for the γ ray of 77.3 keV. The splitting has the sign of eQVzz, for the ground level's tabulated quadrupole moment Q of +547 mb (Stone, IAEA, INDC(NDS)-0833, 2021). A site's number counts its element's sites in the structure's order.", "At Au1 the isomer shift comes out as +4.61 mm/s.", "At Au2 the isomer shift comes out as +3.83 mm/s.", "By Löwdin's projections in the DFT code, Au1's d orbitals hold 9.80 electrons, and dxy + dx²−y² − (dxz + dyz)/2 − dz² is −0.03, with z along the axis of Vzz; Au2's d orbitals hold 9.80 electrons, and dxy + dx²−y² − (dxz + dyz)/2 − dz² is +0.03, with z along the axis of Vzz. These counts move charge from anions to cations, so they compare only between sites with like neighbours, and to about 0.03 electron. A positive imbalance makes Vzz more positive, but uneven p orbitals, which aren't counted, often outweigh it.", "The isomer shift is against a source in Pt, from the density at the nucleus by a straight line that is fitted to the measured shifts of 12 sites. It misses those by nearly a fifth of their range, so the shift isn't given as a value.", "The remaining notes are on the crystal's structure and ground state.", "The crystal's relaxation moved far from the starting structure."]}, "run_times": {"this_property": ["r²SCAN single point with electric field gradients (12 atoms, 1,029 k-points): 92 s on 4 vCPUs (Intel Xeon).", "r²SCAN single point with electric field gradients on a coarser k-mesh as a check (12 atoms, 432 k-points): 57 s on 4 vCPUs (Intel Xeon).", "r²SCAN single point (12 atoms, 432 k-points): 72 s on 4 vCPUs (Intel Xeon).", "Together these used 15 vCPU-minutes."]}}